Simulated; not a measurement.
{"material": "amorphous Ti₈₉Nb₁₁ oxide", "nominal_atomic_percent": {"Nb": 3.6, "O": 67.27, "Ti": 29.13}, "how_its_cells_were_made": "The learned potential PET-MAD-S 1.6 cooled 6 melts of about 100 atoms (starting temperature 2700 to 3100 K) at 60 to 68 K/ps, with its pressure corrected to DFT's, to 45% of their starting temperature, and then to 300 K in a few ps. VASP, in r²SCAN+rVV10 without spin, then relaxed each glass's atoms and volume at 0 K. Springs kept the hot anions from pairing. So fast a quench leaves more disorder than a real glass has, and the composition may really crystallise or unmix.", "cell": "Number 3 of 6. One cell's values scatter about the glass's.", "atoms_in_the_cell": {"Nb": 4, "O": 68, "Ti": 29}, "structure": {"method": "A learned potential's quench, last relaxed in r²SCAN+rVV10 by our DFT code.", "cubic_cell_side_angstrom": 10.47, "positions_angstrom": {"Nb": [[0.83, 10.17, 5.14], [9.38, 0.21, 0.54], [8.98, 4.74, 3.46], [4.48, 1.02, 3.25]], "O": [[4.03, 6.81, 7.78], [8.73, 2.53, 7.77], [9.21, 6.79, 6.06], [5.41, 4.55, 8.55], [5.25, 0.87, 1.45], [8.5, 7.65, 0.64], [4.92, 9.34, 7.22], [10.19, 6.27, 3.48], [6.04, 3.47, 1.03], [7.19, 9.54, 4.81], [9.28, 2.08, 0.13], [0.44, 0.72, 3.61], [3.22, 3.43, 5.66], [0.9, 5.98, 7.01], [10.45, 10.16, 9.19], [6.3, 1.55, 3.6], [0.08, 9.09, 1.63], [9.21, 6.64, 8.88], [2.65, 9.96, 8.22], [1.15, 3.38, 0.89], [0.88, 0.81, 0.95], [8.08, 10.34, 9.73], [7.61, 6.26, 4.07], [9.16, 4.18, 5.18], [8.51, 8.8, 7.38], [6.4, 3.36, 6.43], [1.62, 3.67, 3.5], [4.31, 1.89, 7.25], [6.22, 8.92, 1.24], [10.0, 0.52, 6.52], [0.75, 2.99, 6.34], [7.61, 5.23, 7.2], [3.12, 5.53, 10.19], [3.75, 8.04, 5.49], [5.35, 7.85, 3.62], [2.42, 7.58, 2.07], [6.64, 6.85, 9.11], [4.65, 10.46, 4.76], [2.61, 1.28, 2.66], [3.61, 2.72, 0.01], [0.45, 4.48, 9.37], [8.37, 8.19, 2.95], [7.09, 0.49, 7.2], [9.02, 5.31, 1.39], [2.18, 0.75, 5.91], [8.14, 4.38, 9.74], [4.12, 5.64, 3.01], [8.7, 1.73, 4.7], [1.7, 1.96, 8.82], [6.38, 6.05, 1.36], [2.21, 6.2, 4.57], [9.68, 3.2, 2.48], [2.93, 3.95, 8.01], [1.97, 9.11, 3.9], [4.88, 0.21, 9.64], [1.4, 8.46, 6.36], [3.87, 9.66, 2.41], [8.39, 0.35, 2.09], [6.97, 4.14, 3.61], [9.99, 8.72, 4.81], [1.85, 7.61, 8.88], [6.69, 7.35, 6.07], [4.32, 7.76, 10.35], [4.99, 5.21, 5.58], [0.62, 6.71, 0.4], [2.53, 9.48, 0.35], [6.33, 2.17, 9.02], [4.33, 3.15, 3.26]], "Ti": [[1.0, 2.33, 2.44], [7.74, 0.59, 3.8], [3.4, 7.42, 3.66], [9.79, 3.77, 0.42], [9.95, 7.36, 1.77], [7.29, 3.59, 8.25], [1.87, 9.9, 2.18], [5.41, 8.85, 5.49], [5.55, 4.37, 2.49], [4.76, 6.21, 9.21], [0.56, 6.96, 5.54], [4.65, 3.83, 6.9], [7.77, 6.11, 0.02], [5.44, 0.6, 7.89], [5.28, 2.11, 0.08], [6.78, 5.18, 5.5], [8.72, 10.46, 7.91], [4.63, 9.54, 0.64], [6.71, 7.63, 2.36], [2.3, 3.73, 9.7], [0.5, 6.24, 8.79], [2.46, 7.29, 0.23], [3.06, 4.47, 4.16], [7.88, 7.07, 7.62], [2.28, 2.27, 6.99], [3.01, 8.39, 7.37], [1.64, 0.22, 9.53], [9.54, 2.46, 6.16], [8.31, 7.96, 4.85]]}}, "density": {"method": "The volume that VASP's r²SCAN+rVV10 gave after the learned potential's quench.", "known_error": "It was 4% from the measured density (root mean square) in 45 oxide glasses and dense films.", "g_per_cm3": 4.12}, "thermal_conductivity": {"method": "Calculated by the harmonic theory of Allen and Feldman, in r²SCAN+rVV10 without spin, by our plane-wave PAW DFT code. That relaxed the cell's atoms again at its volume, to 0.003 eV/Å, and found its force constants by perturbation theory, at 500 eV and Γ. They were interpolated to 4×4×4 wavevectors, with the long-ranged forces of the Born charges. A mode's diffusivity sums its couplings to the others by the heat flux, and we gave that sum's delta function a Gaussian's standard deviation of 1.2 meV, which is four spacings of the lower half of the modes. The modes have Bose–Einstein statistics, and the structure is frozen at every temperature. Anharmonicity, the long free paths of sound waves, any electrons' heat and a film's interfaces are left out.", "known_error": "It usually reads low, and it failed its check on films. For about 55 bulk oxide glasses at room temperature, it gave a median 0.8 of the measured value, and 0.65 to 1.1 for eight in ten. About a quarter of those were measured as diffusivities, which we multiplied by our own heat capacities. For 19 oxide and nitride films the median was 0.8 too, but that range was 0.5 to 1.6, and it predicted the changes between one laboratory's films no better than assuming none. In–Zn and In–Ga–Zn oxides read 0.45 to 0.75, and no oxide of Hf or Zr could be checked. Other temperatures are nearly unchecked, and the cold values can be much lower still, as Si₃N₄'s was at 100 K.", "at_300_k_w_per_m_k": 1.19, "along_x_y_and_z_at_300_k_w_per_m_k": [1.2, 1.17, 1.2], "by_temperature_w_per_m_k": {"100 K": 0.542, "150 K": 0.79, "200 K": 0.969, "250 K": 1.1, "300 K": 1.19, "400 K": 1.3, "500 K": 1.37, "600 K": 1.41}}, "dielectric_response": {"method": "Perturbation theory in r²SCAN+rVV10 by our DFT code, on a shifted 2×2×2 mesh, with the ions' part from the harmonic modes at Γ. One soft mode can dominate that part in a cell.", "known_error": "These weren't themselves checked against measurements. In 356 oxide cells both constants were a median 2% above those of a method in VASP, whose static constant erred by about 25% against measured oxides. That one was 1.6 to 1.8 times too high for five of nine films with much La or Zr, and only 0.4 to 0.6 of the four highest measured constants, those of Nb₂O₅, SrTa₂O₆, LaLuO₃ and a bismuth borate.", "electronic_dielectric_constant": 5.73, "static_dielectric_constant": 35.4, "mean_born_charges_e": {"Nb": 6.66, "O": -2.71, "Ti": 5.44}}, "run_times": ["r²SCAN+rVV10 relaxation, perturbation theory with a field and Allen–Feldman sums in our DFT code (101 atoms): 571 s on 16 vCPUs (AMD EPYC)."]}